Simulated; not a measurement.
{"series": "the step H in the O vacancy + H on a nearby anion → the vacancy + H₂, in a cell of charge +2, at the O vacancy of amorphous In₃GaZn₂O₈ in a stack of amorphous Al₂O₃ on amorphous In₃GaZn₂O₈, by its depth at interface 2, amorphous In₃GaZn₂O₈ over amorphous Al₂O₃", "what_changes": "its depth, and with it the local bonds and strain, which differ from site to site", "about": "These values are gathered from the members' own records, and the series may have further members that aren't given here. A pair of members is compared in the methods that have both. The methods disagree on it if two put it in opposite orders, each by more than any stated margin, and it's otherwise too close to tell if one is within that margin. Signs are counted likewise. A percentage is null where the mean size is within the margin. Agreement between methods doesn't show that they're right.", "quantities": [{"quantity": "the barrier from the start, in eV", "methods_and_checks": ["Plane-wave PAW DFT, with waves that fade out about a cutoff of 510 eV and end at 561, the one k-point (¼, ¼, ¼) and 0.01 eV of Gaussian smearing. A learned potential proposed each route, and r²SCAN and HSE06 each relaxed its ends and its elastic band, unless a member's note says otherwise. The other hybrids are single points on HSE06's path, and the other functionals on r²SCAN's. Each member has its own lowest route, so the partner atoms can differ, as well as what the series changes. A route has a start and an end. Each is this route's own local minimum, with the reactants or the products side by side, and their lowest form can lie well under it. Against 10 measured activation energies of H₂'s reaction with dangling bonds and of the H's loss, with zero-point terms, HSE06 was 0.35 eV off on average (16% of their size). That missed our marks, but beat predicting no change between like cases. The others' mean misses were: HISS 0.36 eV (17%), r²SCAN 0.39 eV (18%). At the Si and Ge of a channel, its barriers counted from H₂ in the gas were on average 0.33 eV too low (21%), and its energies to free an H atom 0.48 eV too high (18%). Some of the measured barriers count from H₂ dissolved in the oxide, which could move that first error by 0.1 eV (6%) either way. Those are all in Si, SiGe, SiC or SiO₂, and no other material's, passivant's or step's energy was checked."], "members": [{"member": "at a depth of 0.6 Å (O135, which was bonded to one Al, one Ga and one In)", "note": "In HSE06 the end lies under 0.03 eV below the top, and so is hardly a minimum. In r²SCAN the end reacted as it relaxed, so it was relaxed again with Al181–H271, Ga5–H271 and In32–H271 held apart, at about a learned potential's distance. It is no minimum, and energies that count from it depend on that distance. In r²SCAN the program warned that the band's barrier is doubtful. In r²SCAN no point of the path is higher than its end, which stands for the top. In r²SCAN another route's start, with the reactants placed otherwise, lies 0.19 eV under this one's, so the barrier from there is that much higher. The two paths differ in whether In32–H271 and O73–Al181 change, so some of the functionals' spread may come from that.", "HSE06": 1.16, "HISS": 1.3, "r²SCAN": 1.03}, {"member": "at a depth of 1.7 Å (O109, which was bonded to two In and two Zn)", "note": "In HSE06 and r²SCAN an atom over 5 Å away moves by over 0.4 Å between the ends, so the energies may include a change in the stack itself. In r²SCAN another route's end, with the products placed otherwise, lies 0.16 eV under this one's, so the barrier from there is that much higher.", "HSE06": 1.41, "HISS": 1.58, "r²SCAN": 1.33}, {"member": "at a depth of 2.4 Å (O76, which was bonded to two In, one Ga and one Zn)", "note": "The two paths differ in whether Al165–O222 changes, so some of the functionals' spread may come from that.", "HSE06": 1.12, "HISS": 1.28, "r²SCAN": 0.98}, {"member": "at a depth of 6.6 Å (O95, which was bonded to three In and one Zn)", "HSE06": 1.46, "HISS": 1.5, "r²SCAN": 1.32}], "agreement": {"margin": 0.05, "all methods": {"on_each_member's_sign": {"agree": 4, "disagree": 0}, "on_each_pair's_order": {"agree": 4, "disagree": 0, "too_close_to_tell": 2}}, "HISS against HSE06": {"on_each_member's_sign": {"agree": 4, "disagree": 0}, "on_each_pair's_order": {"agree": 4, "disagree": 0, "too_close_to_tell": 2}, "mean_difference": 0.128, "mean_absolute_difference_as_percent_of_the_mean_size": 9.9, "mean_absolute_difference_in_changes_between_members_as_percent_of_their_mean_size": 32.3}, "r²SCAN against HSE06": {"on_each_member's_sign": {"agree": 4, "disagree": 0}, "on_each_pair's_order": {"agree": 4, "disagree": 0, "too_close_to_tell": 2}, "mean_difference": -0.122, "mean_absolute_difference_as_percent_of_the_mean_size": 9.5, "mean_absolute_difference_in_changes_between_members_as_percent_of_their_mean_size": 15.0}}}, {"quantity": "the reverse barrier, in eV", "methods_and_checks": ["Plane-wave PAW DFT, with waves that fade out about a cutoff of 510 eV and end at 561, the one k-point (¼, ¼, ¼) and 0.01 eV of Gaussian smearing. A learned potential proposed each route, and r²SCAN and HSE06 each relaxed its ends and its elastic band, unless a member's note says otherwise. The other hybrids are single points on HSE06's path, and the other functionals on r²SCAN's. Each member has its own lowest route, so the partner atoms can differ, as well as what the series changes. A route has a start and an end. Each is this route's own local minimum, with the reactants or the products side by side, and their lowest form can lie well under it. Against 10 measured activation energies of H₂'s reaction with dangling bonds and of the H's loss, with zero-point terms, HSE06 was 0.35 eV off on average (16% of their size). That missed our marks, but beat predicting no change between like cases. The others' mean misses were: HISS 0.36 eV (17%), r²SCAN 0.39 eV (18%). At the Si and Ge of a channel, its barriers counted from H₂ in the gas were on average 0.33 eV too low (21%), and its energies to free an H atom 0.48 eV too high (18%). Some of the measured barriers count from H₂ dissolved in the oxide, which could move that first error by 0.1 eV (6%) either way. Those are all in Si, SiGe, SiC or SiO₂, and no other material's, passivant's or step's energy was checked."], "members": [{"member": "at a depth of 0.6 Å (O135, which was bonded to one Al, one Ga and one In)", "note": "In HSE06 the end lies under 0.03 eV below the top, and so is hardly a minimum. In r²SCAN the end reacted as it relaxed, so it was relaxed again with Al181–H271, Ga5–H271 and In32–H271 held apart, at about a learned potential's distance. It is no minimum, and energies that count from it depend on that distance. In r²SCAN the program warned that the band's barrier is doubtful. In r²SCAN no point of the path is higher than its end, which stands for the top. In r²SCAN another route's start, with the reactants placed otherwise, lies 0.19 eV under this one's, so the barrier from there is that much higher. The two paths differ in whether In32–H271 and O73–Al181 change, so some of the functionals' spread may come from that.", "HSE06": 0.0, "HISS": 0.02, "r²SCAN": 0.0}, {"member": "at a depth of 1.7 Å (O109, which was bonded to two In and two Zn)", "note": "In HSE06 and r²SCAN an atom over 5 Å away moves by over 0.4 Å between the ends, so the energies may include a change in the stack itself. In r²SCAN another route's end, with the products placed otherwise, lies 0.16 eV under this one's, so the barrier from there is that much higher.", "HSE06": 0.06, "HISS": 0.11, "r²SCAN": 0.06}, {"member": "at a depth of 2.4 Å (O76, which was bonded to two In, one Ga and one Zn)", "note": "The two paths differ in whether Al165–O222 changes, so some of the functionals' spread may come from that.", "HSE06": 0.38, "HISS": 0.48, "r²SCAN": 0.4}, {"member": "at a depth of 6.6 Å (O95, which was bonded to three In and one Zn)", "HSE06": 0.16, "HISS": 0.17, "r²SCAN": 0.17}], "agreement": {"margin": 0.05, "all methods": {"on_each_member's_sign": {"agree": 3, "disagree": 0, "too_close_to_tell": 1}, "on_each_pair's_order": {"agree": 6, "disagree": 0}}, "HISS against HSE06": {"on_each_member's_sign": {"agree": 3, "disagree": 0, "too_close_to_tell": 1}, "on_each_pair's_order": {"agree": 6, "disagree": 0}, "mean_difference": 0.045, "mean_absolute_difference_as_percent_of_the_mean_size": 30.0, "mean_absolute_difference_in_changes_between_members_as_percent_of_their_mean_size": 24.2}, "r²SCAN against HSE06": {"on_each_member's_sign": {"agree": 3, "disagree": 0, "too_close_to_tell": 1}, "on_each_pair's_order": {"agree": 6, "disagree": 0}, "mean_difference": 0.0075, "mean_absolute_difference_as_percent_of_the_mean_size": 5.0, "mean_absolute_difference_in_changes_between_members_as_percent_of_their_mean_size": 5.6}}}, {"quantity": "the reaction energy, in eV", "methods_and_checks": ["Plane-wave PAW DFT, with waves that fade out about a cutoff of 510 eV and end at 561, the one k-point (¼, ¼, ¼) and 0.01 eV of Gaussian smearing. A learned potential proposed each route, and r²SCAN and HSE06 each relaxed its ends and its elastic band, unless a member's note says otherwise. The other hybrids are single points on HSE06's path, and the other functionals on r²SCAN's. Each member has its own lowest route, so the partner atoms can differ, as well as what the series changes. A route has a start and an end. Each is this route's own local minimum, with the reactants or the products side by side, and their lowest form can lie well under it. Against 10 measured activation energies of H₂'s reaction with dangling bonds and of the H's loss, with zero-point terms, HSE06 was 0.35 eV off on average (16% of their size). That missed our marks, but beat predicting no change between like cases. The others' mean misses were: HISS 0.36 eV (17%), r²SCAN 0.39 eV (18%). At the Si and Ge of a channel, its barriers counted from H₂ in the gas were on average 0.33 eV too low (21%), and its energies to free an H atom 0.48 eV too high (18%). Some of the measured barriers count from H₂ dissolved in the oxide, which could move that first error by 0.1 eV (6%) either way. Those are all in Si, SiGe, SiC or SiO₂, and no other material's, passivant's or step's energy was checked."], "members": [{"member": "at a depth of 0.6 Å (O135, which was bonded to one Al, one Ga and one In)", "note": "In HSE06 the end lies under 0.03 eV below the top, and so is hardly a minimum. In r²SCAN the end reacted as it relaxed, so it was relaxed again with Al181–H271, Ga5–H271 and In32–H271 held apart, at about a learned potential's distance. It is no minimum, and energies that count from it depend on that distance. In r²SCAN the program warned that the band's barrier is doubtful. In r²SCAN no point of the path is higher than its end, which stands for the top. In r²SCAN another route's start, with the reactants placed otherwise, lies 0.19 eV under this one's, so the barrier from there is that much higher. The two paths differ in whether In32–H271 and O73–Al181 change, so some of the functionals' spread may come from that.", "HSE06": 1.15, "HISS": 1.28, "r²SCAN": 1.03}, {"member": "at a depth of 1.7 Å (O109, which was bonded to two In and two Zn)", "note": "In HSE06 and r²SCAN an atom over 5 Å away moves by over 0.4 Å between the ends, so the energies may include a change in the stack itself. In r²SCAN another route's end, with the products placed otherwise, lies 0.16 eV under this one's, so the barrier from there is that much higher.", "HSE06": 1.35, "HISS": 1.47, "r²SCAN": 1.27}, {"member": "at a depth of 2.4 Å (O76, which was bonded to two In, one Ga and one Zn)", "note": "The two paths differ in whether Al165–O222 changes, so some of the functionals' spread may come from that.", "HSE06": 0.74, "HISS": 0.8}, {"member": "at a depth of 6.6 Å (O95, which was bonded to three In and one Zn)", "HSE06": 1.29, "HISS": 1.33, "r²SCAN": 1.15}]}]}